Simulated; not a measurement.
{"formula": "C9H16ClCuNO8", "space_group": "P-1", "property": "band gap and magnetic moments under pressure", "method": {"name": "r²SCAN+rVV10, from cells of slightly less and more volume with the shape and atoms relaxed, at 0 K", "program": "dft", "known_error": "In our tests of r²SCAN on nine mostly stiff crystals without moments, the gap's dE/d ln V was on average 1.0 eV from the measured one and its dE/dP 7 meV per GPa, though a soft crystal's error per GPa can be many times that, and those tests say nothing of a magnet's slopes."}, "notes": ["Its molecules, chains or layers are only weakly bound to one another, so the modulus, and any slope per GPa, is rough.", "The remaining notes are on the crystal's structure and ground state.", "r²SCAN binds monovalent Cu in oxides too weakly against divalent Cu and the metal, by about 0.1 eV for each Cu atom in our test against measurement. So it makes Cu₂O unstable against CuO and Cu, though the real one is stable.", "Without a U, the gap in r²SCAN+rVV10 of a compound with moments on an open d shell can be several times too narrow.", "r²SCAN+rVV10 can choose the wrong magnetic order, or give one to a crystal that really has none."], "caution": "Some of these results are doubtful; see the notes after them.", "structure": {"cell": {"a": 8.832, "b": 8.728, "c": 10.114, "alpha": 79.34, "beta": 80.23, "gamma": 63.29}, "sites": [["N", "2i", 0.212, 0.079, 0.2837], ["H", "2i", 0.0059, 0.303, 0.3401], ["H", "2i", 0.0409, 0.214, 0.5845], ["H", "2i", 0.1271, 0.1161, 0.8249], ["H", "2i", 0.1392, 0.4039, 0.1558], ["H", "2i", 0.1515, 0.848, 0.1329], ["H", "2i", 0.1735, 0.3527, -0.009], ["H", "2i", 0.2124, 0.3492, 0.7269], ["H", "2i", 0.2333, 0.4537, 0.5848], ["H", "2i", 0.2598, 0.6562, 0.1966], ["H", "2i", 0.278, 0.0361, 0.0829], ["H", "2i", 0.2793, 0.9256, 0.6571], ["H", "2i", 0.3131, 0.0669, 0.8372], ["H", "2i", 0.3253, 0.547, 0.7289], ["H", "2i", 0.4191, 0.8528, 0.2375], ["H", "2i", 0.4719, 0.7439, 0.4803], ["H", "2i", 0.496, 0.576, 0.7169], ["Cu", "2i", 0.3246, 0.6612, 0.9429], ["C", "2i", 0.0074, 0.1612, 0.1188], ["C", "2i", 0.1061, 0.1807, 0.3772], ["C", "2i", 0.1279, 0.1286, 0.5125], ["C", "2i", 0.1846, 0.1409, 0.1387], ["C", "2i", 0.2144, 0.301, 0.0921], ["C", "2i", 0.2601, 0.9704, 0.5515], ["C", "2i", 0.3414, 0.9252, 0.3192], ["C", "2i", 0.3676, 0.8678, 0.4534], ["C", "2i", 0.4006, 0.2594, 0.0882], ["O", "2i", 0.0211, 0.9696, 0.8475], ["O", "2i", 0.0957, 0.6921, 0.9302], ["O", "2i", 0.2052, 0.1673, 0.8206], ["O", "2i", 0.2252, 0.4535, 0.6824], ["O", "2i", 0.2622, 0.7454, 0.1208], ["O", "2i", 0.3754, 0.6191, 0.7539], ["O", "2i", 0.4389, 0.3871, 0.0495], ["O", "2i", 0.4934, 0.8901, 0.8794], ["Cl", "2i", 0.2545, 0.492, 0.3686]], "relaxed_in": "r²SCAN+rVV10", "starting_structure": "a measured one from the Crystallography Open Database"}, "values": {"gap_slope_with_pressure_meV_per_GPa": 3.0, "gap_slope_with_log_volume_eV": -0.06, "least_direct_gap_slope_with_log_volume_eV": -0.15, "log_moment_slope_with_log_volume": null, "hydrostatic_bulk_modulus_GPa": 20.2}, "ground_state": {"method": "r²SCAN+rVV10", "program": "dft", "energy_above_hull_meV_per_atom": 144, "band_gap_eV": 1.86, "magnetic_order": "ferromagnetic", "kind_of_order_is_decided_in_this_method": false}, "notes_on_the_results": {"notes": ["With 2% less and more volume (steps of 0.02 in ln V), and the shape and atoms relaxed, in the same magnetic order, the pressure changes by +0.43 and −0.38 GPa, which is a bulk modulus of 20.2 GPa. Each 1% of volume changes a by 0.16%, b by 0.26% and c by 0.47%, and the angles too.", "The r²SCAN+rVV10 gap changes by +1 meV when squeezed and by −2 meV when stretched, so dE/d ln V is −0.06 eV and dE/dP is 3.0 meV per GPa.", "The least direct gap changes by +2 meV when squeezed and by −4 meV when stretched, so its dE/d ln V is −0.15 eV and its dE/dP is 7.5 meV per GPa.", "The moments are too weak for a slope, at 0.031 μB per atom. From the squeezed cell to the stretched one, the integral of the spin density's size is 0.031, 0.031 and 0.031 μB per atom.", "A slope of under 1 eV in the volume is within the method's error, so even its sign is unsure.", "The remaining notes are on the crystal's structure and ground state.", "Its volume ends 5% smaller than in the measured structure from which it began. The calculation leaves out thermal and zero-point expansion.", "The magnetic order is undecided, since the lowest states are too close to rank with confidence."]}, "run_times": {"this_property": ["r²SCAN+rVV10 relaxation in a fixed cell, 11 runs (72 atoms, 60 k-points, spin-polarised): from 1.9 min (6 steps) to 7.3 min (9 steps) on 16 vCPUs, summing to 53 min.", "r²SCAN+rVV10 single point with band energies, 3 runs (72 atoms, 60 k-points, bands at 56 k-points, spin-polarised): 1.9 to 2.4 min each on 16 vCPUs (Intel Xeon), summing to 6.4 min.", "Together these used 16 vCPU-hours."]}}